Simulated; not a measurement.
{"formula": "TiCl4", "space_group": "P2_1/c", "property": "relaxed structure and ground state", "method": {"name": "r²SCAN+rVV10", "program": "dft", "in_general": "The crystal is relaxed with density functional theory in a plane-wave PAW code, using r²SCAN+rVV10, with spin. That is r²SCAN, a meta-GGA functional, with the nonlocal rVV10 term for dispersion forces. DFT starts from a learned potential's guess (PET-MAD or PET-OMat) where that lies near the starting structure, and from the starting structure too where the guess goes far. A few collinear magnetic orders are tried wherever a moment survives, and the relaxation keeps the starting symmetry unless such an order lowers it. All this is at 0 K, for perfectly ordered crystals, without zero-point energy, spin–orbit coupling or a Hubbard U."}, "structure": {"cell": {"a": 9.558, "b": 6.406, "c": 9.577, "beta": 102.05}, "sites": [["Ti", "4e", 0.25, 0.0786, 0.3698], ["Cl", "4e", 0.0676, 0.0767, 0.1911], ["Cl", "4e", 0.1916, 0.581, 0.0495], ["Cl", "4e", 0.311, 0.1009, 0.9274], ["Cl", "4e", 0.427, 0.5832, 0.8065]], "relaxed_in": "r²SCAN+rVV10", "starting_structure": "a measured one from the Crystallography Open Database", "before_relaxation": {"space_group": "P2_1/c", "cell": {"a": 9.67, "b": 6.474, "c": 9.682, "beta": 102.17}, "sites": [["Ti", "4e", 0.2491, 0.0767, 0.3667], ["Cl", "4e", 0.0686, 0.0749, 0.1911], ["Cl", "4e", 0.1932, 0.5797, 0.0447], ["Cl", "4e", 0.3102, 0.1077, 0.9235], ["Cl", "4e", 0.4228, 0.5833, 0.8043]]}}, "values": {"volume_Å3_per_atom": 28.67, "density_g_per_cm3": 2.2, "formation_energy_eV_per_atom": -1.886, "cohesive_energy_eV_per_atom": 3.92, "band_gap_eV": 3.61, "least_direct_gap_eV": 3.65, "magnetic_order": "none"}, "measured": ["Measured at 150 K: a = 9.670 Å, b = 6.474 Å, c = 9.682 Å and β = 102.17° (Dawson et al., Acta Crystallographica E, 2002; COD 2201249). The relaxed volume is 3.2% smaller. In the measured cell, the relaxed fractional coordinates put every atom within 0.06 Å of its measured place."], "notes_on_the_results": {"notes": ["Relaxed TiCl₄: space group P2_1/c, 20 atoms in the primitive cell, 28.67 Å³ per atom, 2.20 g/cm³", "Neighbours: Ti has 4 Cl (3 at 2.17 and 1 at 2.18 Å) [TiCl₄ tetrahedron]. Cl1 has 1 Ti at 2.17 Å. Cl2 has 1 Ti at 2.17 Å. Cl3 has 1 Ti at 2.17 Å. Cl4 has 1 Ti at 2.18 Å.", "The strongest bonds, judged by their lengths, form separate TiCl₄ groups, and the shortest contact between those is Cl–Cl at 3.67 Å.", "Formation energy: −1.886 eV per atom, from ω-Ti (space group P6/mmm, lower in r²SCAN+rVV10 than its usual form) and Cl₂ molecules.", "Cohesive energy: 3.92 eV per atom, from free atoms. The elements' own are Ti 4.92, Cl 1.31. The calculated values leave out spin–orbit coupling, which lowers the cohesive energy of this crystal by 0.04 eV per atom, to 3.88. That estimate has only the changes in the elements' own cohesive energies.", "Magnetism: no moments survive from a start with parallel spins.", "Band gap (r²SCAN+rVV10): 3.61 eV, indirect, from a point near k = (0.39, 0, 0.23) to the zone-boundary point k = (0, 0.5, 0.5). The least direct gap is 3.65 eV, at a point near k = (0, 0.43, 0). Here k is in the reciprocal axes of the conventional cell."]}, "run_times": {"this_calculation": ["r²SCAN+rVV10 single point (20 atoms, 18 k-points, spin-polarised): 15 s on 16 vCPUs (Intel Xeon).", "r²SCAN+rVV10 relaxation, 2 runs (20 atoms): 9 s (72 k-points, 2 steps) and 12 s (18 k-points, 6 steps) on 16 vCPUs (AMD EPYC).", "r²SCAN+rVV10 single point with band energies, 3 runs (20 atoms, 18 k-points): from 7 s (bands at 20 k-points) to 43 s (bands at 63 k-points) on 16 vCPUs, summing to 80 s.", "r²SCAN+rVV10 single point with band energies (20 atoms, 18 k-points, bands at 5 k-points): 8 s on 4 vCPUs (AMD EPYC).", "Together these used 31 vCPU-minutes."]}}